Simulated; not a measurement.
{"material": "amorphous Ga₀.₇Ti₀.₃O₁.₆₅ on GaN", "family": "amorphous insulators on GaN and silicon carbide", "design": {"channel": "GaN", "host": "Ga", "guest": "Ti", "share": 0.3, "nitrogen": 0}, "what": "one periodic stack of amorphous Ga₀.₇Ti₀.₃O₁.₆₅ and GaN(0001), with two interfaces", "formula": "Ga152Ti14H18N120O85", "method": "Quenched from the melt with the learned potential PET-MAD, and partly relaxed in r²SCAN with the channel's inner planes held. The barriers use this stack's line-up, HSE06 edges for the channel, and dielectric-dependent PBE0 edges for the vibrating glass. The channel is two mirrored halves, whose backs are capped with hydrogen and face each other across a gap.", "check_against_measurements": {"summary": "Barriers for holes were compared with 18 photoemission values from three groups, mostly of simple oxides on GaN. A change of insulator within one group's values was 0.63 eV off, against 1.03 eV for predicting no change, but among the metal oxides alone it was hardly better than predicting no change. Barriers for electrons failed the same check (1.6 eV off, no better than no change), and oxynitrides, the interface's own dipole and the other properties are unchecked.", "properties": {"barrier for holes": {"bar": "missed, with an error in a change of 0.63 eV, where 0.5 was allowed and predicting no change gives 1.03", "least_change_taken_as_resolved": "0.65 eV"}}, "failed": {"barrier for electrons": "an error in a change of 1.63 eV, against a bar of 0.50 and 1.60 for predicting no change"}}, "known_limit": "Against 12 measured cases on GaN and SiC, ten of this method's conduction edges were within about 0.8 eV, as often high as low. MgO's was about 3 eV too low, and that of an oxide of Al and Ti 1.5 eV too high. So a change in the barrier for electrons between insulators was no better than predicting none.", "caveats": ["By our own rule, a cell is partly crystallised if its cations' strongest Bragg peak is over half a perfect crystal's. Glassy ones have 0.15 to 0.4 of it, and some lie between.", "The hybrid's gaps of these glasses can miss those of real films by about 2 eV either way. Silica's is 9.9 eV against a measured 8.9 (Afanas'ev and Stesmans, 2000), and MgO's barriers on GaN are 2.3 eV for holes and 0.1 for electrons, against a measured 1.2 and 2.8 (Supardan and colleagues, 2019)."], "against_photoemission": "This very pair wasn't compared. In the check's Ga₂O₃ on GaN, the insulator's conduction edge over the channel's valence edge is 0.38 eV below one group's measured value, and the barrier for holes is within 0.1 eV of one group's measured value. This design may miss by another amount.", "quench_ps": 14.4, "partly_crystallised": false, "strongest_bragg_peak_of_the_cations": 0.217, "barriers_ev": {"electrons": 1.076, "holes": 0.993}, "r2scan_gap_at_one_k_point_ev": 2.417, "largest_force_left_ev_angstrom": 0.076, "structure_from_learned_potential": {"lattice_angstrom": [[9.567, 5.524, 0.0], [-9.567, 5.524, 0.0], [0.0, 0.0, 45.951]], "sites_fractional": [["Ga", 0.9983, 0.5024, 0.6116], ["Ga", 0.1661, 0.831, 0.6092], ["Ga", 0.0035, 0.9976, 0.6097], ["Ga", 0.1616, 0.3293, 0.6107], ["Ga", 0.3305, 0.6601, 0.6116], ["Ga", 0.3384, 0.1646, 0.6115], ["Ga", 0.4997, 0.5034, 0.6118], ["Ga", 0.6693, 0.8339, 0.6101], ["Ga", 0.5005, 0.9958, 0.6105], ["Ga", 0.6702, 0.3309, 0.6068], ["Ga", 0.8264, 0.6617, 0.6124], ["Ga", 0.8293, 0.1633, 0.6098], ["N", 0.1662, 0.6648, 0.5965], ["N", 0.3342, 0.9978, 0.5963], ["N", 0.1714, 0.1666, 0.597], ["N", 0.3292, 0.4939, 0.5967], ["N", 0.498, 0.8275, 0.5973], ["N", 0.5008, 0.3348, 0.5979], ["N", 0.6653, 0.6657, 0.5965], ["N", 0.8375, 0.9995, 0.596], ["N", 0.665, 0.1613, 0.5947], ["N", 0.8342, 0.5019, 0.5959], ["N", 0.9956, 0.8273, 0.5974], ["N", 0.9972, 0.3341, 0.5976], ["Ga", 0.1667, 0.666, 0.5543], ["Ga", 0.3338, 0.0, 0.554], ["Ga", 0.1678, 0.1672, 0.5544], ["Ga", 0.3331, 0.4996, 0.5544], ["Ga", 0.4995, 0.8324, 0.5545], ["Ga", 0.4993, 0.3338, 0.5545], ["Ga", 0.6668, 0.6664, 0.5543], ["Ga", 0.8339, 0.9996, 0.5539], ["Ga", 0.6666, 0.1653, 0.5532], ["Ga", 0.8345, 0.5014, 0.5539], ["Ga", 0.9989, 0.832, 0.5544], ["Ga", 0.9997, 0.3338, 0.5546], ["N", 0.0, 0.5, 0.5401], ["N", 0.1667, 0.8333, 0.5401], ["N", 0.0, 0.0, 0.5401], ["N", 0.1667, 0.3333, 0.5401], ["N", 0.3333, 0.6667, 0.5401], ["N", 0.3333, 0.1667, 0.5401], ["N", 0.5, 0.5, 0.5401], ["N", 0.6667, 0.8333, 0.5401], ["N", 0.5, 0.0, 0.5401], ["N", 0.6667, 0.3333, 0.5401], ["N", 0.8333, 0.6667, 0.5401], ["N", 0.8333, 0.1667, 0.5401], ["Ga", 0.0, 0.5, 0.4976], ["Ga", 0.1667, 0.8333, 0.4976], ["Ga", 0.0, 0.0, 0.4976], ["Ga", 0.1667, 0.3333, 0.4976], ["Ga", 0.3333, 0.6667, 0.4976], ["Ga", 0.3333, 0.1667, 0.4976], ["Ga", 0.5, 0.5, 0.4976], ["Ga", 0.6667, 0.8333, 0.4976], ["Ga", 0.5, 0.0, 0.4976], ["Ga", 0.6667, 0.3333, 0.4976], ["Ga", 0.8333, 0.6667, 0.4976], ["Ga", 0.8333, 0.1667, 0.4976], ["N", 0.1667, 0.6667, 0.4836], ["N", 0.3333, 1.0, 0.4836], ["N", 0.1667, 0.1667, 0.4836], ["N", 0.3333, 0.5, 0.4836], ["N", 0.5, 0.8333, 0.4836], ["N", 0.5, 0.3333, 0.4836], ["N", 0.6667, 0.6667, 0.4836], ["N", 0.8333, 1.0, 0.4836], ["N", 0.6667, 0.1667, 0.4836], ["N", 0.8333, 0.5, 0.4836], ["N", 0.0, 0.8333, 0.4836], ["N", 1.0, 0.3333, 0.4836], ["Ga", 0.1667, 0.6667, 0.441], ["Ga", 0.3333, 1.0, 0.441], ["Ga", 0.1667, 0.1667, 0.441], ["Ga", 0.3333, 0.5, 0.441], ["Ga", 0.5, 0.8333, 0.441], ["Ga", 0.5, 0.3333, 0.441], ["Ga", 0.6667, 0.6667, 0.441], ["Ga", 0.8333, 1.0, 0.441], ["Ga", 0.6667, 0.1667, 0.441], ["Ga", 0.8333, 0.5, 0.441], ["Ga", 0.0, 0.8333, 0.441], ["Ga", 1.0, 0.3333, 0.441], ["N", 0.0, 0.5, 0.4271], ["N", 0.1667, 0.8333, 0.4271], ["N", 0.0, 0.0, 0.4271], ["N", 0.1667, 0.3333, 0.4271], ["N", 0.3333, 0.6667, 0.4271], ["N", 0.3333, 0.1667, 0.4271], ["N", 0.5, 0.5, 0.4271], ["N", 0.6667, 0.8333, 0.4271], ["N", 0.5, 0.0, 0.4271], ["N", 0.6667, 0.3333, 0.4271], ["N", 0.8333, 0.6667, 0.4271], ["N", 0.8333, 0.1667, 0.4271], ["Ga", 0.0, 0.5, 0.3845], ["Ga", 0.1667, 0.8333, 0.3845], ["Ga", 0.0, 0.0, 0.3845], ["Ga", 0.1667, 0.3333, 0.3845], ["Ga", 0.3333, 0.6667, 0.3845], ["Ga", 0.3333, 0.1667, 0.3845], ["Ga", 0.5, 0.5, 0.3845], ["Ga", 0.6667, 0.8333, 0.3845], ["Ga", 0.5, 0.0, 0.3845], ["Ga", 0.6667, 0.3333, 0.3845], ["Ga", 0.8333, 0.6667, 0.3845], ["Ga", 0.8333, 0.1667, 0.3845], ["N", 0.1667, 0.6667, 0.3706], ["N", 0.3333, 1.0, 0.3706], ["N", 0.1667, 0.1667, 0.3706], ["N", 0.3333, 0.5, 0.3706], ["N", 0.5, 0.8333, 0.3706], ["N", 0.5, 0.3333, 0.3706], ["N", 0.6667, 0.6667, 0.3706], ["N", 0.8333, 1.0, 0.3706], ["N", 0.6667, 0.1667, 0.3706], ["N", 0.8333, 0.5, 0.3706], ["N", 0.0, 0.8333, 0.3706], ["N", 1.0, 0.3333, 0.3706], ["H", 0.3333, 1.0, 0.3484], ["H", 0.1667, 0.1667, 0.3484], ["H", 0.3333, 0.5, 0.3484], ["H", 0.5, 0.8333, 0.3484], ["H", 0.6667, 0.6667, 0.3484], ["H", 0.6667, 0.1667, 0.3484], ["H", 0.8333, 0.5, 0.3484], ["H", 0.0, 0.8333, 0.3484], ["H", 1.0, 0.3333, 0.3484], ["Ga", 0.0001, 0.5007, 0.9982], ["Ga", 0.166, 0.8324, 0.9998], ["Ga", 0.9977, 0.0057, 0.0013], ["Ga", 0.1704, 0.336, 0.0008], ["Ga", 0.3295, 0.6642, 0.0008], ["Ga", 0.3315, 0.1679, 0.0001], ["Ga", 0.5057, 0.5034, 0.9999], ["Ga", 0.6573, 0.8306, 0.0034], ["Ga", 0.4993, 0.9974, 0.001], ["Ga", 0.6616, 0.3298, 0.9979], ["Ga", 0.8341, 0.6727, 0.9998], ["Ga", 0.8354, 0.1712, 0.9985], ["N", 0.1629, 0.6657, 0.0142], ["N", 0.3326, 0.0004, 0.0129], ["N", 0.1672, 0.1689, 0.0147], ["N", 0.3392, 0.5031, 0.0142], ["N", 0.4914, 0.8316, 0.0161], ["N", 0.5001, 0.3336, 0.0139], ["N", 0.6692, 0.6678, 0.0152], ["N", 0.8265, 0.0007, 0.0137], ["N", 0.6667, 0.1674, 0.0132], ["N", 0.8301, 0.5004, 0.0113], ["N", 0.0014, 0.8381, 0.0135], ["N", 0.001, 0.3348, 0.0134], ["Ga", 0.166, 0.6661, 0.0564], ["Ga", 0.3333, 0.0001, 0.0561], ["Ga", 0.1674, 0.1675, 0.0568], ["Ga", 0.335, 0.5009, 0.0565], ["Ga", 0.4983, 0.8331, 0.0576], ["Ga", 0.5005, 0.3335, 0.0562], ["Ga", 0.6671, 0.666, 0.0571], ["Ga", 0.8325, 0.0007, 0.0565], ["Ga", 0.6672, 0.1672, 0.056], ["Ga", 0.8326, 0.4997, 0.0553], ["Ga", 0.0005, 0.8339, 0.0564], ["Ga", 0.0, 0.3336, 0.0561], ["N", 0.0, 0.5, 0.0704], ["N", 0.1667, 0.8333, 0.0704], ["N", 0.0, 0.0, 0.0704], ["N", 0.1667, 0.3333, 0.0704], ["N", 0.3333, 0.6667, 0.0704], ["N", 0.3333, 0.1667, 0.0704], ["N", 0.5, 0.5, 0.0704], ["N", 0.6667, 0.8333, 0.0704], ["N", 0.5, 0.0, 0.0704], ["N", 0.6667, 0.3333, 0.0704], ["N", 0.8333, 0.6667, 0.0704], ["N", 0.8333, 0.1667, 0.0704], ["Ga", 0.0, 0.5, 0.113], ["Ga", 0.1667, 0.8333, 0.113], ["Ga", 0.0, 0.0, 0.113], ["Ga", 0.1667, 0.3333, 0.113], ["Ga", 0.3333, 0.6667, 0.113], ["Ga", 0.3333, 0.1667, 0.113], ["Ga", 0.5, 0.5, 0.113], ["Ga", 0.6667, 0.8333, 0.113], ["Ga", 0.5, 0.0, 0.113], ["Ga", 0.6667, 0.3333, 0.113], ["Ga", 0.8333, 0.6667, 0.113], ["Ga", 0.8333, 0.1667, 0.113], ["N", 0.1667, 0.6667, 0.127], ["N", 0.3333, 1.0, 0.127], ["N", 0.1667, 0.1667, 0.127], ["N", 0.3333, 0.5, 0.127], ["N", 0.5, 0.8333, 0.127], ["N", 0.5, 0.3333, 0.127], ["N", 0.6667, 0.6667, 0.127], ["N", 0.8333, 1.0, 0.127], ["N", 0.6667, 0.1667, 0.127], ["N", 0.8333, 0.5, 0.127], ["N", 0.0, 0.8333, 0.127], ["N", 1.0, 0.3333, 0.127], ["Ga", 0.1667, 0.6667, 0.1696], ["Ga", 0.3333, 1.0, 0.1696], ["Ga", 0.1667, 0.1667, 0.1696], ["Ga", 0.3333, 0.5, 0.1696], ["Ga", 0.5, 0.8333, 0.1696], ["Ga", 0.5, 0.3333, 0.1696], ["Ga", 0.6667, 0.6667, 0.1696], ["Ga", 0.8333, 1.0, 0.1696], ["Ga", 0.6667, 0.1667, 0.1696], ["Ga", 0.8333, 0.5, 0.1696], ["Ga", 0.0, 0.8333, 0.1696], ["Ga", 1.0, 0.3333, 0.1696], ["N", 0.0, 0.5, 0.1835], ["N", 0.1667, 0.8333, 0.1835], ["N", 0.0, 0.0, 0.1835], ["N", 0.1667, 0.3333, 0.1835], ["N", 0.3333, 0.6667, 0.1835], ["N", 0.3333, 0.1667, 0.1835], ["N", 0.5, 0.5, 0.1835], ["N", 0.6667, 0.8333, 0.1835], ["N", 0.5, 0.0, 0.1835], ["N", 0.6667, 0.3333, 0.1835], ["N", 0.8333, 0.6667, 0.1835], ["N", 0.8333, 0.1667, 0.1835], ["Ga", 0.0, 0.5, 0.2261], ["Ga", 0.1667, 0.8333, 0.2261], ["Ga", 0.0, 0.0, 0.2261], ["Ga", 0.1667, 0.3333, 0.2261], ["Ga", 0.3333, 0.6667, 0.2261], ["Ga", 0.3333, 0.1667, 0.2261], ["Ga", 0.5, 0.5, 0.2261], ["Ga", 0.6667, 0.8333, 0.2261], ["Ga", 0.5, 0.0, 0.2261], ["Ga", 0.6667, 0.3333, 0.2261], ["Ga", 0.8333, 0.6667, 0.2261], ["Ga", 0.8333, 0.1667, 0.2261], ["N", 0.1667, 0.6667, 0.24], ["N", 0.3333, 1.0, 0.24], ["N", 0.1667, 0.1667, 0.24], ["N", 0.3333, 0.5, 0.24], ["N", 0.5, 0.8333, 0.24], ["N", 0.5, 0.3333, 0.24], ["N", 0.6667, 0.6667, 0.24], ["N", 0.8333, 1.0, 0.24], ["N", 0.6667, 0.1667, 0.24], ["N", 0.8333, 0.5, 0.24], ["N", 0.0, 0.8333, 0.24], ["N", 1.0, 0.3333, 0.24], ["H", 0.3333, 1.0, 0.2622], ["H", 0.1667, 0.1667, 0.2622], ["H", 0.3333, 0.5, 0.2622], ["H", 0.5, 0.8333, 0.2622], ["H", 0.6667, 0.6667, 0.2622], ["H", 0.6667, 0.1667, 0.2622], ["H", 0.8333, 0.5, 0.2622], ["H", 0.0, 0.8333, 0.2622], ["H", 1.0, 0.3333, 0.2622], ["O", 0.4763, 0.5747, 0.7028], ["O", 0.8448, 0.0498, 0.7737], ["Ga", 0.3646, 0.3086, 0.8779], ["Ga", 0.9341, 0.9511, 0.7876], ["O", 0.3879, 0.6907, 0.7494], ["O", 0.5612, 0.8264, 0.6948], ["Ga", 0.371, 0.747, 0.7851], ["O", 0.5809, 0.4993, 0.8025], ["O", 0.6745, 0.3037, 0.8508], ["O", 0.8329, 0.201, 0.9578], ["O", 0.995, 0.0514, 0.9633], ["O", 0.637, 0.1322, 0.696], ["Ga", 0.1467, 0.8151, 0.8325], ["Ga", 0.1874, 0.9944, 0.6675], ["O", 0.151, 0.5103, 0.9155], ["O", 0.3592, 0.6096, 0.8124], ["O", 0.0026, 0.6893, 0.9132], ["O", 0.862, 0.9878, 0.8783], ["Ti", 0.3085, 0.4394, 0.6745], ["O", 0.2862, 0.9907, 0.824], ["Ga", 0.2374, 0.1249, 0.8152], ["Ti", 0.0112, 0.5936, 0.7829], ["O", 0.9514, 0.9326, 0.7455], ["O", 0.4791, 0.6498, 0.9202], ["Ga", 0.3988, 0.8431, 0.8746], ["O", 0.6221, 0.2849, 0.9575], ["Ga", 0.2516, 0.257, 0.7632], ["O", 0.6907, 0.8466, 0.65], ["O", 0.895, 0.255, 0.7291], ["O", 0.2337, 0.7308, 0.8539], ["Ti", 0.7922, 0.4783, 0.6699], ["O", 0.2754, 0.3077, 0.8031], ["Ga", 0.4635, 0.805, 0.9412], ["Ga", 0.9239, 0.0946, 0.7354], ["O", 0.1498, 0.8164, 0.9594], ["O", 0.4859, 0.5351, 0.651], ["O", 0.8327, 0.1376, 0.6492], ["O", 0.803, 0.489, 0.7889], ["O", 0.6508, 0.1092, 0.9039], ["Ga", 0.8879, 0.6805, 0.8829], ["O", 0.3585, 0.1372, 0.652], ["O", 0.7007, 0.3185, 0.6459], ["Ga", 0.4772, 0.0772, 0.7659], ["O", 0.4745, 0.1984, 0.7941], ["O", 0.8386, 0.73, 0.9598], ["O", 0.1417, 0.307, 0.652], ["O", 0.5142, 0.9387, 0.7827], ["Ga", 0.0254, 0.9945, 0.8644], ["Ti", 0.7207, 0.0044, 0.8628], ["O", 0.4275, 0.3363, 0.7495], ["O", 0.0064, 0.5118, 0.9584], ["O", 0.6753, 0.5318, 0.7423], ["O", 0.8436, 0.4013, 0.9053], ["O", 0.8539, 0.461, 0.7044], ["O", 0.3441, 0.3696, 0.9149], ["O", 0.1991, 0.7158, 0.7973], ["O", 0.2003, 0.3751, 0.962], ["O", 0.1678, 0.8328, 0.6499], ["Ga", 0.1884, 0.5628, 0.8339], ["O", 0.5144, 0.29, 0.9021], ["O", 0.0257, 0.9612, 0.9139], ["O", 0.7824, 0.6255, 0.6523], ["O", 0.3048, 0.6608, 0.96], ["Ti", 0.5071, 0.1522, 0.8324], ["O", 0.8735, 0.2091, 0.8552], ["O", 0.723, 0.9456, 0.8276], ["O", 0.0357, 0.0233, 0.8221], ["O", 0.9862, 0.7269, 0.8093], ["Ti", 0.6321, 0.7068, 0.6788], ["Ti", 0.4751, 0.3252, 0.9402], ["Ti", 0.7832, 0.6194, 0.8115], ["O", 0.8713, 0.0453, 0.6971], ["O", 0.2888, 0.6232, 0.6505], ["Ga", 0.9527, 0.3679, 0.9302], ["O", 0.0002, 0.4766, 0.819], ["Ti", 0.6794, 0.7166, 0.9399], ["O", 0.5467, 0.4991, 0.9596], ["O", 0.5564, 0.8149, 0.8732], ["O", 0.7841, 0.6038, 0.8502], ["O", 0.1845, 0.4345, 0.8583], ["O", 0.9883, 0.5379, 0.6516], ["O", 0.0431, 0.0164, 0.6501], ["O", 0.3407, 0.8117, 0.9131], ["O", 0.996, 0.726, 0.7488], ["O", 0.2131, 0.4929, 0.7032], ["O", 0.7518, 0.9008, 0.9309], ["Ga", 0.418, 0.4769, 0.8191], ["O", 0.3406, 0.1887, 0.9601], ["Ga", 0.5541, 0.6506, 0.8825], ["Ti", 0.1405, 0.9258, 0.7425], ["O", 0.158, 0.9822, 0.7059], ["Ga", 0.5412, 0.1811, 0.6683], ["Ga", 0.5976, 0.383, 0.7723], ["O", 0.5771, 0.7573, 0.9676], ["Ga", 0.0501, 0.2734, 0.8728], ["O", 0.1107, 0.253, 0.7426], ["Ga", 0.9843, 0.135, 0.6662], ["Ga", 0.7488, 0.2814, 0.7202], ["Ga", 0.166, 0.6739, 0.6668], ["Ga", 0.6748, 0.2808, 0.8906], ["O", 0.622, 0.2442, 0.7497], ["O", 0.2568, 0.7487, 0.701], ["O", 0.3128, 0.9545, 0.7494], ["O", 0.0628, 0.5095, 0.7578], ["Ga", 0.0123, 0.8251, 0.9384], ["O", 0.4597, 0.4938, 0.8597], ["O", 0.1749, 0.0683, 0.7734], ["Ti", 0.9329, 0.0494, 0.9276], ["O", 0.3231, 0.3126, 0.6929], ["O", 0.7177, 0.6699, 0.9012], ["Ti", 0.8207, 0.714, 0.7425], ["Ti", 0.3783, 0.693, 0.7116], ["Ga", 0.6987, 0.03, 0.7956], ["Ga", 0.6541, 0.1412, 0.9429], ["O", 0.6994, 0.1873, 0.8071], ["O", 0.5239, 0.9779, 0.9608], ["Ga", 0.1511, 0.6695, 0.9342], ["O", 0.0397, 0.8373, 0.8638], ["O", 0.7658, 0.7369, 0.7052], ["Ga", 0.0778, 0.3979, 0.7311], ["O", 0.53, 0.0151, 0.6497], ["O", 0.7925, 0.7591, 0.7841], ["O", 0.5119, 0.0097, 0.8537], ["O", 0.9944, 0.2337, 0.9122], ["O", 0.159, 0.182, 0.8706], ["Ga", 0.8353, 0.3209, 0.8307], ["Ti", 0.2862, 0.4867, 0.9327], ["Ga", 0.673, 0.0033, 0.674], ["O", 0.3976, 0.2264, 0.8461], ["O", 0.5936, 0.3615, 0.6883], ["Ga", 0.5024, 0.4178, 0.7141]]}, "structure_after_r2scan": {"lattice_angstrom": [[9.567, 5.524, 0.0], [-9.567, 5.524, 0.0], [0.0, 0.0, 45.951]], "sites_fractional": [["Ga", 0.9989, 0.5024, 0.6116], ["Ga", 0.167, 0.8314, 0.6093], ["Ga", 0.004, 0.9979, 0.6098], ["Ga", 0.1629, 0.3294, 0.6107], ["Ga", 0.3315, 0.6606, 0.6117], ["Ga", 0.3392, 0.1649, 0.6114], ["Ga", 0.5005, 0.5041, 0.6119], ["Ga", 0.6705, 0.8344, 0.6103], ["Ga", 0.5012, 0.9964, 0.6106], ["Ga", 0.6709, 0.3312, 0.6069], ["Ga", 0.8274, 0.6619, 0.6125], ["Ga", 0.8303, 0.1639, 0.6098], ["N", 0.167, 0.6651, 0.5966], ["N", 0.3348, 0.9981, 0.5963], ["N", 0.1721, 0.1666, 0.597], ["N", 0.3301, 0.4945, 0.5968], ["N", 0.499, 0.8281, 0.5974], ["N", 0.5017, 0.3354, 0.5979], ["N", 0.6664, 0.6662, 0.5967], ["N", 0.8384, 1.0, 0.5961], ["N", 0.666, 0.1618, 0.5948], ["N", 0.8351, 0.5022, 0.596], ["N", 0.9965, 0.8277, 0.5974], ["N", 0.9984, 0.3344, 0.5976], ["Ga", 0.1669, 0.6662, 0.5543], ["Ga", 0.334, 0.0, 0.5541], ["Ga", 0.1679, 0.1671, 0.5544], ["Ga", 0.3329, 0.4994, 0.5545], ["Ga", 0.4995, 0.8324, 0.5547], ["Ga", 0.4994, 0.334, 0.5546], ["Ga", 0.6668, 0.6665, 0.5544], ["Ga", 0.834, 0.9998, 0.554], ["Ga", 0.6666, 0.1653, 0.5532], ["Ga", 0.8346, 0.5016, 0.5539], ["Ga", 0.9987, 0.8319, 0.5545], ["Ga", 0.9998, 0.334, 0.5546], ["N", 0.0, 0.5, 0.5401], ["N", 0.1667, 0.8333, 0.5401], ["N", 0.0, 0.0, 0.5401], ["N", 0.1667, 0.3333, 0.5401], ["N", 0.3333, 0.6667, 0.5401], ["N", 0.3333, 0.1667, 0.5401], ["N", 0.5, 0.5, 0.5401], ["N", 0.6667, 0.8333, 0.5401], ["N", 0.5, 0.0, 0.5401], ["N", 0.6667, 0.3333, 0.5401], ["N", 0.8333, 0.6667, 0.5401], ["N", 0.8333, 0.1667, 0.5401], ["Ga", 0.0, 0.5, 0.4976], ["Ga", 0.1667, 0.8333, 0.4976], ["Ga", 0.0, 0.0, 0.4976], ["Ga", 0.1667, 0.3333, 0.4976], ["Ga", 0.3333, 0.6667, 0.4976], ["Ga", 0.3333, 0.1667, 0.4976], ["Ga", 0.5, 0.5, 0.4976], ["Ga", 0.6667, 0.8333, 0.4976], ["Ga", 0.5, 0.0, 0.4976], ["Ga", 0.6667, 0.3333, 0.4976], ["Ga", 0.8333, 0.6667, 0.4976], ["Ga", 0.8333, 0.1667, 0.4976], ["N", 0.1667, 0.6667, 0.4836], ["N", 0.3333, 1.0, 0.4836], ["N", 0.1667, 0.1667, 0.4836], ["N", 0.3333, 0.5, 0.4836], ["N", 0.5, 0.8333, 0.4836], ["N", 0.5, 0.3333, 0.4836], ["N", 0.6667, 0.6667, 0.4836], ["N", 0.8333, 1.0, 0.4836], ["N", 0.6667, 0.1667, 0.4836], ["N", 0.8333, 0.5, 0.4836], ["N", 0.0, 0.8333, 0.4836], ["N", 1.0, 0.3333, 0.4836], ["Ga", 0.1667, 0.6667, 0.441], ["Ga", 0.3333, 1.0, 0.441], ["Ga", 0.1667, 0.1667, 0.441], ["Ga", 0.3333, 0.5, 0.441], ["Ga", 0.5, 0.8333, 0.441], ["Ga", 0.5, 0.3333, 0.441], ["Ga", 0.6667, 0.6667, 0.441], ["Ga", 0.8333, 1.0, 0.441], ["Ga", 0.6667, 0.1667, 0.441], ["Ga", 0.8333, 0.5, 0.441], ["Ga", 0.0, 0.8333, 0.441], ["Ga", 1.0, 0.3333, 0.441], ["N", 0.0, 0.5, 0.4271], ["N", 0.1667, 0.8333, 0.4271], ["N", 0.0, 0.0, 0.4271], ["N", 0.1667, 0.3333, 0.4271], ["N", 0.3333, 0.6667, 0.4271], ["N", 0.3333, 0.1667, 0.4271], ["N", 0.5, 0.5, 0.4271], ["N", 0.6667, 0.8333, 0.4271], ["N", 0.5, 0.0, 0.4271], ["N", 0.6667, 0.3333, 0.4271], ["N", 0.8333, 0.6667, 0.4271], ["N", 0.8333, 0.1667, 0.4271], ["Ga", 0.0, 0.5, 0.3845], ["Ga", 0.1667, 0.8333, 0.3845], ["Ga", 0.0, 0.0, 0.3845], ["Ga", 0.1667, 0.3333, 0.3845], ["Ga", 0.3333, 0.6667, 0.3845], ["Ga", 0.3333, 0.1667, 0.3845], ["Ga", 0.5, 0.5, 0.3845], ["Ga", 0.6667, 0.8333, 0.3845], ["Ga", 0.5, 0.0, 0.3845], ["Ga", 0.6667, 0.3333, 0.3845], ["Ga", 0.8333, 0.6667, 0.3845], ["Ga", 0.8333, 0.1667, 0.3845], ["N", 0.1667, 0.6667, 0.3706], ["N", 0.3333, 1.0, 0.3706], ["N", 0.1667, 0.1667, 0.3706], ["N", 0.3333, 0.5, 0.3706], ["N", 0.5, 0.8333, 0.3706], ["N", 0.5, 0.3333, 0.3706], ["N", 0.6667, 0.6667, 0.3706], ["N", 0.8333, 1.0, 0.3706], ["N", 0.6667, 0.1667, 0.3706], ["N", 0.8333, 0.5, 0.3706], ["N", 0.0, 0.8333, 0.3706], ["N", 1.0, 0.3333, 0.3706], ["H", 0.3333, 1.0, 0.3484], ["H", 0.1667, 0.1667, 0.3484], ["H", 0.3333, 0.5, 0.3484], ["H", 0.5, 0.8333, 0.3484], ["H", 0.6667, 0.6667, 0.3484], ["H", 0.6667, 0.1667, 0.3484], ["H", 0.8333, 0.5, 0.3484], ["H", 0.0, 0.8333, 0.3484], ["H", 1.0, 0.3333, 0.3484], ["Ga", 0.0007, 0.5012, 0.998], ["Ga", 0.1664, 0.8327, 0.9997], ["Ga", 0.998, 0.0069, 0.001], ["Ga", 0.1703, 0.3363, 0.0006], ["Ga", 0.3299, 0.6646, 0.0007], ["Ga", 0.3317, 0.1686, 1.0], ["Ga", 0.5058, 0.5036, 0.9999], ["Ga", 0.658, 0.8309, 0.0033], ["Ga", 0.4999, 0.9976, 0.001], ["Ga", 0.6613, 0.3298, 0.9982], ["Ga", 0.8345, 0.6732, 0.9997], ["Ga", 0.8359, 0.1722, 0.9985], ["N", 0.1636, 0.6661, 0.0142], ["N", 0.3331, 0.001, 0.0128], ["N", 0.1674, 0.1694, 0.0147], ["N", 0.3392, 0.5035, 0.0141], ["N", 0.492, 0.8315, 0.0161], ["N", 0.5, 0.334, 0.0141], ["N", 0.6696, 0.6681, 0.0152], ["N", 0.8268, 0.0013, 0.0137], ["N", 0.6668, 0.1677, 0.0135], ["N", 0.8306, 0.5008, 0.0113], ["N", 0.002, 0.8391, 0.0134], ["N", 0.0016, 0.3357, 0.0134], ["Ga", 0.166, 0.6663, 0.0563], ["Ga", 0.3333, 0.0002, 0.056], ["Ga", 0.1673, 0.1675, 0.0567], ["Ga", 0.3347, 0.5008, 0.0564], ["Ga", 0.4982, 0.8329, 0.0575], ["Ga", 0.5004, 0.3336, 0.0562], ["Ga", 0.667, 0.666, 0.057], ["Ga", 0.8325, 0.0009, 0.0564], ["Ga", 0.6671, 0.1672, 0.056], ["Ga", 0.8328, 0.4998, 0.0552], ["Ga", 0.0004, 0.8341, 0.0562], ["Ga", 0.0002, 0.3338, 0.056], ["N", 0.0, 0.5, 0.0704], ["N", 0.1667, 0.8333, 0.0704], ["N", 0.0, 0.0, 0.0704], ["N", 0.1667, 0.3333, 0.0704], ["N", 0.3333, 0.6667, 0.0704], ["N", 0.3333, 0.1667, 0.0704], ["N", 0.5, 0.5, 0.0704], ["N", 0.6667, 0.8333, 0.0704], ["N", 0.5, 0.0, 0.0704], ["N", 0.6667, 0.3333, 0.0704], ["N", 0.8333, 0.6667, 0.0704], ["N", 0.8333, 0.1667, 0.0704], ["Ga", 0.0, 0.5, 0.113], ["Ga", 0.1667, 0.8333, 0.113], ["Ga", 0.0, 0.0, 0.113], ["Ga", 0.1667, 0.3333, 0.113], ["Ga", 0.3333, 0.6667, 0.113], ["Ga", 0.3333, 0.1667, 0.113], ["Ga", 0.5, 0.5, 0.113], ["Ga", 0.6667, 0.8333, 0.113], ["Ga", 0.5, 0.0, 0.113], ["Ga", 0.6667, 0.3333, 0.113], ["Ga", 0.8333, 0.6667, 0.113], ["Ga", 0.8333, 0.1667, 0.113], ["N", 0.1667, 0.6667, 0.127], ["N", 0.3333, 1.0, 0.127], ["N", 0.1667, 0.1667, 0.127], ["N", 0.3333, 0.5, 0.127], ["N", 0.5, 0.8333, 0.127], ["N", 0.5, 0.3333, 0.127], ["N", 0.6667, 0.6667, 0.127], ["N", 0.8333, 1.0, 0.127], ["N", 0.6667, 0.1667, 0.127], ["N", 0.8333, 0.5, 0.127], ["N", 0.0, 0.8333, 0.127], ["N", 1.0, 0.3333, 0.127], ["Ga", 0.1667, 0.6667, 0.1696], ["Ga", 0.3333, 1.0, 0.1696], ["Ga", 0.1667, 0.1667, 0.1696], ["Ga", 0.3333, 0.5, 0.1696], ["Ga", 0.5, 0.8333, 0.1696], ["Ga", 0.5, 0.3333, 0.1696], ["Ga", 0.6667, 0.6667, 0.1696], ["Ga", 0.8333, 1.0, 0.1696], ["Ga", 0.6667, 0.1667, 0.1696], ["Ga", 0.8333, 0.5, 0.1696], ["Ga", 0.0, 0.8333, 0.1696], ["Ga", 1.0, 0.3333, 0.1696], ["N", 0.0, 0.5, 0.1835], ["N", 0.1667, 0.8333, 0.1835], ["N", 0.0, 0.0, 0.1835], ["N", 0.1667, 0.3333, 0.1835], ["N", 0.3333, 0.6667, 0.1835], ["N", 0.3333, 0.1667, 0.1835], ["N", 0.5, 0.5, 0.1835], ["N", 0.6667, 0.8333, 0.1835], ["N", 0.5, 0.0, 0.1835], ["N", 0.6667, 0.3333, 0.1835], ["N", 0.8333, 0.6667, 0.1835], ["N", 0.8333, 0.1667, 0.1835], ["Ga", 0.0, 0.5, 0.2261], ["Ga", 0.1667, 0.8333, 0.2261], ["Ga", 0.0, 0.0, 0.2261], ["Ga", 0.1667, 0.3333, 0.2261], ["Ga", 0.3333, 0.6667, 0.2261], ["Ga", 0.3333, 0.1667, 0.2261], ["Ga", 0.5, 0.5, 0.2261], ["Ga", 0.6667, 0.8333, 0.2261], ["Ga", 0.5, 0.0, 0.2261], ["Ga", 0.6667, 0.3333, 0.2261], ["Ga", 0.8333, 0.6667, 0.2261], ["Ga", 0.8333, 0.1667, 0.2261], ["N", 0.1667, 0.6667, 0.24], ["N", 0.3333, 1.0, 0.24], ["N", 0.1667, 0.1667, 0.24], ["N", 0.3333, 0.5, 0.24], ["N", 0.5, 0.8333, 0.24], ["N", 0.5, 0.3333, 0.24], ["N", 0.6667, 0.6667, 0.24], ["N", 0.8333, 1.0, 0.24], ["N", 0.6667, 0.1667, 0.24], ["N", 0.8333, 0.5, 0.24], ["N", 0.0, 0.8333, 0.24], ["N", 1.0, 0.3333, 0.24], ["H", 0.3333, 1.0, 0.2622], ["H", 0.1667, 0.1667, 0.2622], ["H", 0.3333, 0.5, 0.2622], ["H", 0.5, 0.8333, 0.2622], ["H", 0.6667, 0.6667, 0.2622], ["H", 0.6667, 0.1667, 0.2622], ["H", 0.8333, 0.5, 0.2622], ["H", 0.0, 0.8333, 0.2622], ["H", 1.0, 0.3333, 0.2622], ["O", 0.4791, 0.5775, 0.7031], ["O", 0.8476, 0.0537, 0.774], ["Ga", 0.3664, 0.3077, 0.878], ["Ga", 0.9361, 0.9543, 0.7876], ["O", 0.3912, 0.6937, 0.7492], ["O", 0.5596, 0.8271, 0.6944], ["Ga", 0.3726, 0.7482, 0.785], ["O", 0.583, 0.501, 0.8025], ["O", 0.6737, 0.3032, 0.8511], ["O", 0.8318, 0.2063, 0.9583], ["O", 0.994, 0.0551, 0.9633], ["O", 0.6386, 0.1335, 0.6962], ["Ga", 0.1492, 0.8144, 0.8324], ["Ga", 0.188, 0.9955, 0.6674], ["O", 0.1541, 0.5096, 0.9152], ["O", 0.3622, 0.611, 0.8121], ["O", 0.0052, 0.6879, 0.9128], ["O", 0.8655, 0.9874, 0.8776], ["Ti", 0.3093, 0.4413, 0.6744], ["O", 0.2893, 0.9883, 0.8232], ["Ga", 0.2445, 0.1254, 0.8143], ["Ti", 0.0111, 0.5937, 0.783], ["O", 0.9545, 0.9375, 0.7456], ["O", 0.4831, 0.6517, 0.92], ["Ga", 0.4013, 0.8428, 0.8744], ["O", 0.6187, 0.2845, 0.958], ["Ga", 0.2535, 0.2588, 0.7632], ["O", 0.6918, 0.8489, 0.6501], ["O", 0.8959, 0.2578, 0.73], ["O", 0.2348, 0.7297, 0.8543], ["Ti", 0.7949, 0.4789, 0.6699], ["O", 0.2798, 0.3086, 0.8031], ["Ga", 0.4667, 0.8066, 0.941], ["Ga", 0.9262, 0.0981, 0.7356], ["O", 0.1509, 0.8151, 0.9593], ["O", 0.4871, 0.5375, 0.6511], ["O", 0.8338, 0.1395, 0.6493], ["O", 0.8037, 0.4896, 0.7889], ["O", 0.6478, 0.1085, 0.9044], ["Ga", 0.891, 0.683, 0.8826], ["O", 0.359, 0.138, 0.652], ["O", 0.6994, 0.3196, 0.6461], ["Ga", 0.4774, 0.0788, 0.766], ["O", 0.4735, 0.199, 0.7944], ["O", 0.8391, 0.7283, 0.9597], ["O", 0.1434, 0.3083, 0.652], ["O", 0.5146, 0.9401, 0.7829], ["Ga", 0.0294, 0.9972, 0.8632], ["Ti", 0.7232, 0.0036, 0.8623], ["O", 0.4295, 0.3394, 0.7495], ["O", 0.0113, 0.5128, 0.9582], ["O", 0.6775, 0.5359, 0.7424], ["O", 0.843, 0.4006, 0.9056], ["O", 0.8544, 0.4623, 0.7048], ["O", 0.3469, 0.3716, 0.9148], ["O", 0.2002, 0.7132, 0.798], ["O", 0.2006, 0.3748, 0.9619], ["O", 0.1683, 0.8332, 0.65], ["Ga", 0.1894, 0.564, 0.8332], ["O", 0.5144, 0.2898, 0.9023], ["O", 0.0265, 0.958, 0.9142], ["O", 0.7841, 0.6258, 0.6524], ["O", 0.3082, 0.6623, 0.96], ["Ti", 0.5089, 0.151, 0.8324], ["O", 0.8723, 0.2088, 0.8554], ["O", 0.7257, 0.9454, 0.8271], ["O", 0.0413, 0.0259, 0.8216], ["O", 0.9878, 0.7268, 0.8092], ["Ti", 0.6328, 0.7083, 0.6788], ["Ti", 0.474, 0.325, 0.9404], ["Ti", 0.7848, 0.6211, 0.8114], ["O", 0.8731, 0.0491, 0.6973], ["O", 0.29, 0.6247, 0.6507], ["Ga", 0.9531, 0.3676, 0.9302], ["O", 0.9992, 0.4769, 0.8191], ["Ti", 0.6815, 0.7183, 0.9396], ["O", 0.5444, 0.4985, 0.9598], ["O", 0.5589, 0.8142, 0.8729], ["O", 0.786, 0.6066, 0.8501], ["O", 0.1831, 0.4321, 0.8567], ["O", 0.9884, 0.5369, 0.6517], ["O", 0.0437, 0.0177, 0.6502], ["O", 0.3431, 0.8109, 0.9129], ["O", 0.9967, 0.7294, 0.7489], ["O", 0.2148, 0.4937, 0.7032], ["O", 0.7548, 0.9017, 0.9302], ["Ga", 0.4196, 0.4781, 0.8191], ["O", 0.3377, 0.189, 0.9602], ["Ga", 0.5568, 0.6501, 0.8823], ["Ti", 0.1427, 0.9277, 0.7424], ["O", 0.1608, 0.9842, 0.7058], ["Ga", 0.5412, 0.182, 0.6686], ["Ga", 0.5987, 0.3857, 0.7721], ["O", 0.5808, 0.7599, 0.9673], ["Ga", 0.0506, 0.2747, 0.8727], ["O", 0.1133, 0.256, 0.7426], ["Ga", 0.9851, 0.1368, 0.6662], ["Ga", 0.7493, 0.2827, 0.7204], ["Ga", 0.1657, 0.6736, 0.6668], ["Ga", 0.6743, 0.2801, 0.8908], ["O", 0.6226, 0.2454, 0.75], ["O", 0.254, 0.7471, 0.7012], ["O", 0.3141, 0.9542, 0.7495], ["O", 0.0673, 0.514, 0.7576], ["Ga", 0.0127, 0.8211, 0.9383], ["O", 0.461, 0.493, 0.8597], ["O", 0.1797, 0.0708, 0.773], ["Ti", 0.9362, 0.049, 0.9269], ["O", 0.3245, 0.3152, 0.693], ["O", 0.7201, 0.6694, 0.9012], ["Ti", 0.822, 0.7179, 0.7425], ["Ti", 0.3786, 0.6948, 0.7114], ["Ga", 0.6994, 0.0311, 0.7955], ["Ga", 0.6533, 0.1431, 0.9431], ["O", 0.6982, 0.1864, 0.8076], ["O", 0.525, 0.9783, 0.961], ["Ga", 0.1551, 0.6698, 0.9336], ["O", 0.0427, 0.8392, 0.8635], ["O", 0.767, 0.7406, 0.7053], ["Ga", 0.0795, 0.4003, 0.7313], ["O", 0.5308, 0.0169, 0.6498], ["O", 0.7953, 0.7623, 0.7841], ["O", 0.5151, 0.0086, 0.8535], ["O", 0.9921, 0.2326, 0.9119], ["O", 0.1594, 0.1829, 0.8717], ["Ga", 0.8349, 0.3215, 0.8309], ["Ti", 0.2891, 0.4875, 0.9328], ["Ga", 0.6734, 0.0049, 0.6738], ["O", 0.3967, 0.2216, 0.8466], ["O", 0.5949, 0.361, 0.6889], ["Ga", 0.5037, 0.4196, 0.714]]}, "definitions": "The barrier for holes is the channel's valence edge less the insulator's, and that for electrons is the insulator's conduction edge less the channel's. By our own rule, the glass's valence edge passes over one filled level for every 20 anions, which in oxides usually puts it 0.2 to 0.7 eV under the highest, and with nitrogen can put it further. Its conduction edge passes over up to as many empty levels that are spread over fewer than ten atoms.", "run_times": ["r²SCAN and HSE06 on the channel's crystal (4 atoms): 11 s on 16 vCPUs (Intel Xeon).", "melt, quench and vibrations of the glass with PET-MAD, 6 runs (114 atoms): 1,312 to 3,942 s each on 4 vCPUs (AMD EPYC, Intel Xeon).", "r²SCAN relaxation of the glass in the DFT code, 6 runs (114 atoms): 257 to 960 s each on 16 vCPUs (AMD EPYC, Intel Xeon).", "levels of the glass in the DFT code, once with HSE06 and twice with dielectric-dependent PBE0, 6 runs (114 atoms): 387 to 901 s each on 16 vCPUs (AMD EPYC, Intel Xeon).", "melt and quench of the insulator on the channel with PET-MAD, 10 runs (299 atoms): 1,217 to 10,978 s each on 16 vCPUs (AMD EPYC).", "r²SCAN relaxation of the stack in the DFT code, 10 runs (389 atoms): 311 to 1,018 s each on 16 vCPUs (AMD EPYC, Intel Xeon)."]}